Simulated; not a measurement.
{"material": "amorphous SiO₂/largely crystalline HfO₂ with an oxide layer of 75% Rb and 25% Mg", "family": "dipole layers between amorphous silica and largely crystalline hafnia", "design": {"dopant": "Rb", "codopant": "Mg", "share": 25}, "added_cations_1e14_per_cm2": {"Mg": 1.81, "Rb": 5.44}, "method": "Learned potentials made this structure. NEP89 quenched the two films, and PET-MAD relaxed them, and then, with every mass set to 25 u, melted the middle of the stack at 5000 K, held it at 3200 K for 4.5 ps, cooled it to 1400 K in 9 ps and then to 100 K, and relaxed it. r²SCAN at 500 eV (PAW, Γ point, dipole correction) then relaxed it for up to 12 steps, towards 0.12 eV/Å. Atoms tagged 0 stayed where the potentials put them, and those tagged 2 moved as one body. The undoped stacks' and crystalline oxides' values were calculated beforehand in the DFT code, with the same PAW files. A threshold shift is the vacuum step of a blank, which is the same stack with a layer of HfO₂, less this stack's.", "check_against_measurements": "This method missed its check: for six elements, differences between mean shifts were 0.32 V off, where 0.25 was allowed and predicting no change gives 0.44. That supports a large change's direction, and not its size. The other quantities are unchecked. No measured shift was compared for Rb.", "limits": "There is no silicon channel, gate metal or fixed charge, and the layer was put at the interface by hand. The potentials have no explicit long-range electrostatics. PET-MAD's energies favour large dipoles more than r²SCAN's do, so it probably exaggerates differences between layers. The slab's free faces can set its gap. The melt's height is fixed by an assumed volume for each oxide, which the added thickness mostly repeats.", "note": "This is one small glass. Its step scatters from glass to glass by 0.6 to 1.2 V, depending on the layer, so only the mean of many is a prediction. A state's shares are as the DFT code divides it among the atoms, and another division would give other shares.", "zero_of_the_shifts": "The blank only adds HfO₂ to HfO₂, which should shift nothing, yet its vacuum step lies 0.26 ± 0.05 V from that of the stack with no layer, for an unknown cause. So the zero of these shifts is unsure by about that much, and those from the blank were mostly more negative than the measured ones.", "threshold_shift_of_all_cells_V": {"mean": -1.719, "standard_error": 0.12, "cells": 122, "mean_from_the_stack_with_no_layer": -1.463}, "r2SCAN": {"vacuum_step_hafnia_less_silica_eV": 0.702, "slab_gap_eV": 3.333, "highest_filled_state_shares": {"Si": 0.0, "O": 0.95, "Hf": 0.05, "Rb": 0.0, "Mg": 0.0}, "lowest_empty_state_shares": {"Si": 0.13, "O": 0.62, "Hf": 0.02, "Rb": 0.17, "Mg": 0.05}, "threshold_shift_V": -2.246, "largest_force_left_eV_per_angstrom": 0.715, "dopants": {"Mg": {"effective_coordination_number": 3.66, "oxygen_bond_angstrom": 2.01, "share_of_its_oxygens_on_Si": 0.57, "share_of_its_oxygens_on_Hf": 0.43}, "Rb": {"effective_coordination_number": 4.65, "oxygen_bond_angstrom": 2.817, "share_of_its_oxygens_on_Si": 0.56, "share_of_its_oxygens_on_Hf": 0.44}}, "Si_O_Si_bridges": 46, "oxygens_on_one_Si": 4, "O_O_bonds": 0}, "structure_from_the_learned_potentials": {"cell_angstrom": [10.5, 10.5, 29.0], "elements": "Si O Si Si Si O O O O Si O O Si O O O O O Si O O Si O O Si Si O Si O Si O O O O Si O O Si O Si O O O Si Si O Si Si Si O Si O O O Si O O O O O O O O Si O O O O O Si O O Hf O Hf O O O O O O Hf O O O Hf Hf O Hf O O Hf Hf Hf O O Hf O Hf O O Hf Hf Hf O Hf O O O Hf O O Hf Hf Hf O O O O O O Hf O O Hf O O O O O O O O O O Hf O O Hf Hf O O O O Rb O Rb Rb Rb Rb Mg Rb O O O O Mg", "tags": "0000100111000100000111001101100111011011100001101100001110011011110010002212121222122121222221112111211221222211221221211221112222211111121111111111111111111", "positions_angstrom": [[8.664, 9.329, 6.239], [10.185, 8.838, 6.178], [7.684, 6.596, 6.092], [7.259, 2.282, 8.518], [8.983, 7.047, 10.832], [2.057, 10.131, 6.16], [5.978, 1.662, 7.724], [2.77, 5.384, 11.316], [4.3, 7.401, 11.993], [2.794, 2.38, 9.057], [9.453, 3.037, 5.245], [3.985, 9.291, 7.635], [4.941, 5.082, 6.265], [10.075, 2.057, 10.745], [10.035, 4.465, 7.494], [1.264, 8.725, 8.224], [8.048, 9.364, 7.759], [1.68, 3.224, 8.291], [7.469, 8.053, 8.558], [3.31, 9.807, 12.615], [3.599, 7.264, 9.48], [1.708, 9.814, 12.297], [6.226, 5.941, 5.749], [8.746, 0.332, 5.629], [5.261, 4.374, 9.177], [3.937, 6.372, 10.795], [8.416, 2.32, 7.402], [9.094, 0.759, 10.481], [4.151, 3.204, 9.388], [5.539, 1.998, 6.178], [4.389, 0.881, 5.908], [10.079, 7.067, 14.796], [10.304, 7.579, 10.02], [7.776, 1.375, 9.738], [3.386, 0.126, 6.949], [2.25, 1.958, 10.524], [0.623, 4.896, 9.983], [2.026, 5.938, 6.113], [9.938, 10.217, 9.549], [4.587, 9.03, 11.904], [6.734, 3.688, 9.161], [6.88, 1.986, 5.256], [7.811, 8.13, 5.491], [4.512, 8.522, 8.936], [0.859, 4.606, 8.408], [8.636, 0.211, 11.88], [0.982, 2.098, 11.514], [1.22, 8.806, 6.602], [1.188, 5.056, 11.487], [5.177, 5.348, 10.481], [9.922, 4.499, 5.865], [8.8, 5.603, 5.47], [1.813, 5.718, 7.713], [5.887, 7.891, 8.418], [10.428, 7.436, 13.32], [1.087, 3.574, 12.235], [8.613, 5.564, 10.931], [4.932, 5.23, 7.869], [3.539, 5.602, 5.647], [1.581, 9.391, 10.744], [1.188, 0.856, 12.553], [0.9, 5.006, 5.349], [4.715, 9.424, 10.304], [0.497, 8.983, 9.606], [7.806, 8.08, 10.173], [9.088, 7.795, 12.363], [4.967, 3.49, 5.954], [1.839, 7.519, 5.859], [0.93, 8.742, 13.219], [8.409, 1.913, 5.831], [7.998, 6.759, 7.706], [3.024, 1.074, 8.193], [6.266, 5.213, 22.229], [7.378, 3.463, 21.939], [4.749, 10.45, 19.57], [10.099, 10.46, 21.741], [3.145, 7.095, 18.078], [7.708, 1.714, 23.753], [6.035, 5.15, 20.103], [4.9, 1.71, 23.705], [10.098, 3.456, 21.737], [3.602, 10.46, 23.328], [5.936, 6.916, 18.026], [2.13, 10.459, 21.936], [7.379, 10.465, 21.939], [2.025, 8.749, 18.571], [1.014, 1.71, 22.218], [8.709, 5.199, 19.931], [1.016, 8.71, 22.22], [2.458, 8.711, 23.75], [2.457, 1.713, 23.744], [8.854, 3.46, 23.326], [1.016, 5.209, 22.219], [9.778, 3.409, 19.425], [5.943, 1.739, 20.095], [5.128, 3.434, 14.788], [6.267, 8.714, 22.227], [8.481, 6.759, 17.929], [9.839, 6.937, 19.586], [0.76, 5.371, 19.953], [4.85, 10.463, 21.745], [4.609, 7.011, 19.631], [2.121, 5.246, 18.368], [8.853, 10.462, 23.328], [7.71, 5.211, 23.755], [2.084, 1.628, 18.276], [10.152, 1.711, 23.697], [4.9, 5.212, 23.703], [2.128, 6.96, 21.937], [6.264, 1.713, 22.228], [5.917, 10.143, 17.957], [3.496, 1.587, 19.739], [3.602, 6.959, 23.329], [3.6, 3.46, 23.328], [9.925, 0.058, 19.661], [10.097, 6.959, 21.737], [4.9, 8.71, 23.7], [6.042, 8.65, 20.109], [2.457, 5.21, 23.749], [3.504, 8.739, 19.972], [8.82, 1.613, 19.313], [8.856, 6.96, 23.328], [7.71, 8.716, 23.754], [0.679, 10.423, 18.088], [4.713, 3.376, 19.672], [3.525, 5.29, 19.846], [4.849, 6.961, 21.744], [10.152, 5.208, 23.694], [4.849, 3.46, 21.745], [2.129, 3.462, 21.932], [10.152, 8.706, 23.696], [2.745, 5.03, 16.319], [8.194, 9.096, 16.592], [0.561, 7.231, 17.904], [0.789, 1.701, 20.07], [7.191, 8.599, 18.194], [0.742, 3.459, 18.053], [7.378, 6.964, 21.944], [7.264, 5.178, 18.454], [4.036, 3.533, 16.377], [0.753, 8.656, 20.136], [8.546, 3.834, 17.794], [5.629, 3.833, 17.812], [3.207, 10.304, 17.997], [7.623, 3.515, 12.061], [5.871, 9.366, 12.758], [4.585, 6.845, 15.507], [4.068, 2.713, 12.605], [4.522, 10.486, 15.555], [0.134, 4.23, 15.519], [7.638, 9.171, 12.141], [7.506, 1.574, 16.885], [8.772, 8.841, 19.487], [3.157, 3.464, 18.352], [0.587, 6.161, 12.492], [2.832, 1.952, 16.325], [9.582, 7.738, 16.553]]}, "structure_after_r2SCAN": {"cell_angstrom": [10.5, 10.5, 29.0], "elements": "Si O Si Si Si O O O O Si O O Si O O O O O Si O O Si O O Si Si O Si O Si O O O O Si O O Si O Si O O O Si Si O Si Si Si O Si O O O Si O O O O O O O O Si O O O O O Si O O Hf O Hf O O O O O O Hf O O O Hf Hf O Hf O O Hf Hf Hf O O Hf O Hf O O Hf Hf Hf O Hf O O O Hf O O Hf Hf Hf O O O O O O Hf O O Hf O O O O O O O O O O Hf O O Hf Hf O O O O Rb O Rb Rb Rb Rb Mg Rb O O O O Mg", "tags": "0000100111000100000111001101100111011011100001101100001110011011110010002212121222122121222221112111211221222211221221211221112222211111121111111111111111111", "positions_angstrom": [[8.664, 9.329, 6.239], [10.185, 8.838, 6.178], [7.684, 6.596, 6.092], [7.259, 2.282, 8.518], [8.985, 7.2, 10.888], [2.057, 10.131, 6.16], [5.978, 1.662, 7.724], [2.831, 5.373, 11.238], [4.401, 7.433, 11.969], [2.825, 2.4, 9.044], [9.453, 3.037, 5.245], [3.985, 9.291, 7.635], [4.941, 5.082, 6.265], [10.136, 2.038, 10.721], [10.035, 4.465, 7.494], [1.264, 8.725, 8.224], [8.048, 9.364, 7.759], [1.68, 3.224, 8.291], [7.469, 8.053, 8.558], [3.511, 9.885, 12.531], [3.588, 7.29, 9.489], [1.91, 9.873, 12.215], [6.226, 5.941, 5.749], [8.746, 0.332, 5.629], [5.301, 4.391, 9.176], [3.997, 6.395, 10.788], [8.416, 2.32, 7.402], [9.063, 0.78, 10.574], [4.188, 3.217, 9.334], [5.539, 1.998, 6.178], [4.389, 0.881, 5.908], [10.326, 7.097, 14.668], [10.393, 7.628, 10.115], [7.79, 1.382, 9.743], [3.386, 0.126, 6.949], [2.314, 2.0, 10.526], [0.608, 4.895, 9.962], [2.026, 5.938, 6.113], [9.914, 10.194, 9.675], [4.802, 9.044, 11.887], [6.769, 3.707, 9.124], [6.88, 1.986, 5.256], [7.811, 8.13, 5.491], [4.512, 8.522, 8.936], [0.859, 4.606, 8.408], [8.643, 0.38, 12.042], [1.03, 2.115, 11.496], [1.22, 8.806, 6.602], [1.247, 5.064, 11.426], [5.245, 5.401, 10.441], [9.922, 4.499, 5.865], [8.8, 5.603, 5.47], [1.813, 5.718, 7.713], [5.887, 7.891, 8.418], [10.63, 7.49, 13.198], [1.142, 3.599, 12.199], [8.688, 5.703, 11.064], [4.932, 5.23, 7.869], [3.539, 5.602, 5.647], [1.731, 9.495, 10.658], [1.31, 0.881, 12.54], [0.9, 5.006, 5.349], [4.838, 9.423, 10.285], [0.545, 9.02, 9.642], [7.867, 8.104, 10.1], [9.233, 7.976, 12.407], [4.967, 3.49, 5.954], [1.839, 7.519, 5.859], [1.165, 8.771, 13.126], [8.409, 1.913, 5.831], [7.998, 6.759, 7.706], [3.024, 1.074, 8.193], [7.018, 5.878, 21.644], [8.13, 4.128, 21.353], [5.457, 11.112, 19.026], [10.851, 11.126, 21.156], [3.812, 7.739, 17.516], [8.46, 2.379, 23.167], [6.757, 5.792, 19.512], [5.651, 2.375, 23.119], [10.85, 4.121, 21.152], [4.354, 11.125, 22.742], [6.594, 7.55, 17.434], [2.882, 11.124, 21.35], [8.131, 11.13, 21.354], [2.722, 9.409, 18.004], [1.766, 2.375, 21.633], [9.433, 5.862, 19.386], [1.768, 9.375, 21.635], [3.21, 9.376, 23.165], [3.209, 2.378, 23.159], [9.606, 4.125, 22.74], [1.768, 5.874, 21.634], [10.524, 4.108, 18.879], [6.688, 2.397, 19.497], [5.66, 3.805, 14.121], [7.019, 9.379, 21.642], [9.134, 7.47, 17.477], [10.562, 7.627, 19.02], [1.474, 6.07, 19.322], [5.602, 11.128, 21.159], [5.298, 7.658, 19.064], [2.868, 5.847, 17.79], [9.605, 11.128, 22.742], [8.462, 5.876, 23.17], [2.815, 2.284, 17.765], [10.904, 2.376, 23.112], [5.652, 5.877, 23.118], [2.88, 7.625, 21.352], [7.016, 2.378, 21.643], [6.656, 10.867, 17.395], [4.225, 2.244, 19.231], [4.354, 7.624, 22.744], [4.352, 4.125, 22.742], [10.659, 0.766, 19.095], [10.849, 7.624, 21.152], [5.652, 9.375, 23.115], [6.772, 9.286, 19.476], [3.209, 5.875, 23.164], [4.206, 9.382, 19.416], [9.564, 2.321, 18.731], [9.608, 7.626, 22.743], [8.462, 9.382, 23.169], [1.391, 11.116, 17.492], [5.478, 4.019, 19.102], [4.246, 5.92, 19.276], [5.601, 7.626, 21.159], [10.904, 5.873, 23.109], [5.601, 4.126, 21.16], [2.881, 4.127, 21.347], [10.904, 9.371, 23.111], [3.478, 5.617, 15.745], [8.437, 9.409, 15.556], [1.207, 8.011, 17.313], [1.536, 2.376, 19.498], [7.8, 9.24, 17.541], [1.514, 4.1, 17.522], [8.13, 7.629, 21.359], [8.001, 5.838, 17.899], [4.772, 4.133, 15.817], [1.433, 9.337, 19.556], [9.331, 4.546, 17.218], [6.397, 4.484, 17.18], [3.931, 10.959, 17.473], [7.478, 3.594, 12.078], [6.045, 9.321, 12.843], [5.287, 7.406, 14.907], [3.883, 2.52, 12.942], [5.238, 10.988, 15.17], [0.728, 4.545, 15.02], [8.047, 9.462, 13.278], [8.215, 2.315, 16.381], [9.482, 9.647, 18.641], [3.942, 4.082, 17.772], [0.724, 6.202, 12.409], [3.524, 2.567, 15.756], [10.154, 8.331, 16.051]]}, "run_times": ["melt and quench of 2 cells with the learned potential PET-MAD, 64 runs (157 atoms): 2,213 to 6,063 s each on 4 vCPUs (AMD EPYC, Intel Xeon).", "r²SCAN relaxation, 122 runs (157 atoms): 121 to 1,077 s each on 16 vCPUs (AMD EPYC, Intel Xeon).", "HSE06 single point, 4 runs (157 atoms): 434 to 821 s each on 16 vCPUs (AMD EPYC, Intel Xeon)."]}